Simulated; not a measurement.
{"formula": "AgZn5Al6", "space_group": "Cmmm", "property": "orbital make-up of the electronic states", "method": {"name": "r²SCAN, with Löwdin's projections of the states", "program": "our DFT code", "known_error": "In our tests on 61 crystals, our DFT code and VASP agreed within 0.05 eV on a centre and 1 point on a share nine times in ten, but another choice of orbitals often changes a share by 10 to 60% of itself, and typically moves a centre by 0.1 eV, or by 0.3 for an early metal's d and 0.7 for a metal's p."}, "notes": ["Our DFT code projects the states on free atoms' orbitals, made orthogonal by Löwdin's method, and our own script averages over energy, so counts and shares are approximate.", "A shell's centre is the mean energy of the middle 80% of its filled states, over all its element's atoms, and its marks are the means around their 10% and 90% points. Its count includes its share of the bonds, so a formally empty shell has one too.", "In our tests against measurement (in arXiv:1505.05245 and arXiv:2007.11150), r²SCAN put the d states of Zn and Cd 1.6 to 3.2 eV too high.", "Energies are from the Fermi level, and states are counted down to −12 eV, or −17 for Zn 3d and Al 3p. A shell may have gaps between its marks, so its centre is a mean and needn't be a level. Weight in a distant band can pull a mark far out, and the centre too.", "Densities of states are of both spins, and are converged to about 5%, except beside narrow peaks and in dips. Those at the Fermi level are averaged over about 0.1 eV, so beside a steep edge they take in its tail."], "caution": "Some of these results are doubtful; see the notes after them.", "structure": {"cell": {"a": 3.98, "b": 11.969, "c": 7.845}, "sites": [["Ag", "2a", 0, 0, 0], ["Zn", "2d", 0, 0, 0.5], ["Zn", "4i", 0, 0.3313, 0], ["Zn", "4j", 0, 0.3338, 0.5], ["Al", "4l", 0, 0.5, 0.2538], ["Al", "8n", 0, 0.1677, 0.2501]], "relaxed_in": "r²SCAN", "starting_structure": "a calculated one from the Alexandria database"}, "values": {"filled_shells": {"Ag 4d": {"electrons_per_atom": 9.7, "centre_eV": -6.03, "lower_mark_eV": -7.0, "upper_mark_eV": -4.5}, "Zn 3d": {"electrons_per_atom": 9.9, "centre_eV": -7.97, "lower_mark_eV": -8.4, "upper_mark_eV": -7.5}, "Al 3p": {"electrons_per_atom": 2.7, "centre_eV": -4.41, "lower_mark_eV": -8.8, "upper_mark_eV": -0.9}}, "states_at_the_fermi_level_per_eV_per_atom": 0.29, "mean_states_per_eV_per_atom_in_ranges_from_the_fermi_level": {"−1.5 to 0 eV": 0.31, "−0.3 to 0 eV": 0.3, "0 to 0.3 eV": 0.31, "0 to 1.5 eV": 0.33}, "shares_at_the_fermi_level_percent": {"Al 3p": 48, "Zn 3d": 2, "Ag 4d": 2, "the rest": 48}, "states_at_the_fermi_level_per_eV_per_atom_of_its_element": {"Ag 4d": 0.066, "Zn 3d": 0.013, "Al 3p": 0.28}}, "ground_state": {"method": "r²SCAN", "program": "our DFT code", "energy_above_hull_meV_per_atom": 63, "magnetic_order": "none"}, "notes_on_the_results": {"notes": ["Within 1.5 eV of the Fermi level the density of states, per eV and atom and averaged over about 0.1 eV, is highest (0.36) at +1.45 eV. Within 1.5 eV of the Fermi level it is lowest (0.29) at −0.55 eV.", "The rest of the states lies in shells that aren't named, such as most elements' outer s, or in no orbital, as between the atoms. At the Fermi level it is so large that the named shells are a poor description. Most metals' empty p shells aren't projected on, so their neighbours' counts and shares take in part of that weight.", "The remaining notes are on the crystal's structure and ground state.", "The crystal's relaxation began in space group C2/m with 12 atoms in the primitive cell, and ended within 0.03 Å of the higher symmetry of space group Cmmm."]}, "run_times": {"this_property": ["Our DFT code, r²SCAN single point with density of states (12 atoms, 500 k-points, 2,601-point k-mesh for the density of states): 28 s on 16 vCPUs (AMD EPYC)."]}}